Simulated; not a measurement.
{"formula": "Ti3Ta", "space_group": "Imm2", "property": "magnetic moments under pressure", "method": {"name": "r²SCAN, from cells of slightly less and more volume with the shape and atoms relaxed, at 0 K", "program": "dft", "known_error": "In our tests of r²SCAN on three strongly magnetic metals, the net moment's fall with pressure was within 12% of the measured one in two of them, but three times too small in YFe₂, and in 29 crystals whose d ln m/d ln V was 1 or more, another meta-GGA found no magnetic order in half, and typically differed by a factor of two in the rest."}, "notes": ["The values leave out spin–orbit coupling."], "caution": "The crystal's structure or ground state is in some doubt; see the notes after the results.", "values": {"log_moment_slope_with_log_volume": 5.67, "hydrostatic_bulk_modulus_GPa": 126}, "structure": {"cell": {"a": 2.787, "b": 9.458, "c": 5.329}, "sites": [["Ti", "2a", 0, 0, 0], ["Ti", "4d", 0, 0.2499, 0.2754], ["Ta", "2b", 0, 0.5, 0.0085]], "relaxed_in": "r²SCAN", "starting_structure": "a calculated one from the Alexandria database"}, "ground_state": {"method": "r²SCAN", "program": "dft", "energy_above_hull_meV_per_atom": 77, "magnetic_order": "antiferromagnetic", "kind_of_order_is_decided_in_this_method": false}, "notes_on_the_results": {"notes": ["With 2% less and more volume (steps of 0.02 in ln V), and the shape and atoms relaxed, in the same magnetic order, the pressure changes by +2.62 and −2.43 GPa, which is a bulk modulus of 126 GPa. Each 1% of volume changes a by 0.23%, b by 0.37% and c by 0.40%.", "The integral of the spin density's size, which is 0.38 μB per atom, changes by −11.92% when squeezed and by +10.74% when stretched, so d ln m/d ln V is 5.67.", "The remaining notes are on the crystal's structure and ground state.", "The magnetic order is undecided, since the lowest states are too close to rank with confidence. DFT often gives a metal weak moments that the real one lacks, so this one's may not be real."]}, "run_times": {"this_property": ["r²SCAN relaxation in a fixed cell, 8 runs (8 atoms, 616 k-points, spin-polarised): from 36 s to 61 s (both of those: 2 steps) on 16 vCPUs (Intel Xeon), summing to 6.3 min."]}}